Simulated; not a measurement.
{"step": "CHCCHC* → CCHCC* + H*", "face": "θ-CuAl₂(101)", "about": "Part of a network of reactions for the thermal atomic layer deposition of CuAl2 on itself. The slab was cut from the crystal at rev-vdW-DF2's lattice (a = 6.044, c = 4.870 Å), and is 6.3 Å thick, with its lowest 42% of atoms held and Al and Cu outermost. In rev-vdW-DF2 its surface energy is 20% above that of the lowest face that was tried, (001), at chemical potentials midway between those of the film's equilibria with its two neighbouring solids. In rev-vdW-DF2's tests of this slab with Cl, CO and an adatom, a finer k-mesh than the energies' moved an energy of adsorption by up to 0.03 eV (2.5%), a wider cell (where the site was the same) by 0.01 eV (1.1%), and more held layers by 0.11 eV (10.4%), where the percentages are of those energies' mean size. By rev-vdW-DF2's static energies this ending would take up more Al even at the film's Al-poor limit, so a lone fragment here binds to a face that would probably be partly covered. The film is taken to be this form of the crystal, though it may grow in another, or be amorphous.", "method": "Plane-wave PAW DFT in our DFT code. rev-vdW-DF2 made the structures and vibrations, from starts that learned potentials proposed, and r²SCAN+rVV10, optB88-vdW and RPBE are single points on those structures. optB88-vdW is close kin to rev-vdW-DF2, so their agreement shows little, and RPBE has no dispersion, so it binds large fragments too weakly. A star marks what is adsorbed. Each fragment is alone in its cell on a clean face, where a film that grows is crowded and rough. Energies are electronic, with no zero-point energy unless they say so. The slab is Al48Cu24, with its lowest 30 atoms held, in a cell of 1.41 nm² by 22.5 Å, with a dipole correction. Its k-mesh is 2×2 shifted for structures and 3×3 shifted for energies, which are extrapolated from a Gaussian smearing of 0.2 eV. Each energy had a search for lower electronic states. rev-vdW-DF2's also tested for a magnet, and the other methods have spin only where it found one. Wavenumbers are with the slab held still, so by the reduced mass the stretch of a bond to one of its atoms is too low, by up to about half where that atom is much the lighter. Reactants and products are each at their lowest found, and apart, from runs that aren't among those timed here. Atoms count as bonded within 1.22 times the sum of their covalent radii plus 0.1 Å, and hollows of different stacking aren't told apart.", "search": "The learned potential PET-MAD began 18 scans and 40 guesses with the bonds half made, and refined the lowest, which it also tried at 24 other places. Another learned potential climbed from 32 copies of the lowest tops. DFT tried 3 of the lowest paths, and a lower one may exist. Moves between sites and conformers are taken to be faster than the step. One calculator jumped between all these structures, which is the likely cause of any warning on its trajectory's energy.", "known_errors": ["Against 15 barriers of small molecules on Ru, Rh, Ir and NiAl, derived from measurements (three are those of functionals that match molecular beams, one of them RPBE), the mean absolute error was 0.41 eV (46% of the mean size) in rev-vdW-DF2, 0.50 (55%) in r²SCAN+rVV10, 0.35 (39%) in optB88-vdW and 0.16 (18%) in RPBE. On average rev-vdW-DF2 put the 7 from the gas 0.56 eV (77%) too low, the 5 splittings on the surface 0.29 eV (31%) too low and the 3 recombinations 0.28 eV (22%) too high. In rev-vdW-DF2, 29 differences between them of over 0.2 eV (0.87 on average) were 58% off, and 86% had the right sign. So rev-vdW-DF2 missed our pass mark (0.2 eV and 25%, with differences under 50% off and 85% right in sign). RPBE met it. Trends between faces are barely tested. No measured case had a halogen, a precursor or a large ligand, or was on Mo or a silicide.", "A random 162 steps were searched again on PET-MAD alone, about three times as hard and from another seed. In rev-vdW-DF2 its top was over 0.1 eV lower (about 14% of a typical barrier) in 24, and that much higher in 11. Only 10 of the lower ones were converged saddles that lead to the products, and those were at most 0.5 eV lower.", "As a test of the program alone, VASP made r²SCAN+rVV10 single points on the same structures for 1099 steps of smaller fragments without spin. Its barriers differed from our DFT code's by a mean 0.004 eV (0.6% of their mean size), and by at most 0.03."], "outcome": "The top is a saddle that was converged on DFT's forces, with a negative curvature along its mode. DFT relaxations from its two sides gave the structures before and after it. Those could stop at 0.05 eV/Å, so either may be a shelf and no true minimum.", "top_above_the_reactants_eV": {"rev-vdW-DF2": 1.59, "r²SCAN+rVV10": 1.61, "optB88-vdW": 1.61, "RPBE": 1.6, "range": "0.02 eV, 1% of their mean size (0.02 eV without RPBE)"}, "reaction_energy_eV": {"rev-vdW-DF2": 0.47, "r²SCAN+rVV10": 0.41, "optB88-vdW": 0.42, "RPBE": 0.48, "range": "0.07 eV, 16% of their mean size (0.06 eV without RPBE)", "signs": "agree"}, "rates": {"about": "By transition-state theory, at kT/h over the highest in free energy of the top and the two sides, with no tunnelling, diffusion or count of equivalent paths. Where two fragments meet, a constant is per site, and is to be multiplied by both coverages. The adsorbate's atoms vibrate harmonically on a rigid slab, with imaginary modes and those under 50 cm⁻¹ raised to that, which understates the entropy of what is loosely bound.", "°C": [200, 300, 400], "forward": {"rev-vdW-DF2_zero_point_change_to_the_top_eV": -0.14, "rev-vdW-DF2_prefactor_over_the_top_at_300_°C_per_s": "1.2e+13", "log10_rate_constant_per_s": {"rev-vdW-DF2": [-2.5, 0.3, 2.3], "r²SCAN+rVV10": [-2.6, 0.2, 2.1], "optB88-vdW": [-2.6, 0.2, 2.1], "RPBE": [-2.6, 0.2, 2.2], "range": [0.1, 0.1, 0.2], "range_without_RPBE": [0.1, 0.1, 0.2]}}, "backward": {"rev-vdW-DF2_zero_point_change_to_the_top_eV": -0.05, "rev-vdW-DF2_prefactor_over_the_top_at_300_°C_per_s": "1.5e+13", "log10_rate_constant_per_s": {"rev-vdW-DF2": [1.7, 3.7, 5.2], "r²SCAN+rVV10": [0.9, 3.1, 4.7], "optB88-vdW": [1.0, 3.2, 4.7], "RPBE": [1.7, 3.7, 5.2], "range": [0.8, 0.6, 0.5], "range_without_RPBE": [0.8, 0.6, 0.5]}}}, "in_rev-vdW-DF2": {"apart": {"CHCCHC*": "C to 4 Al; C to 1 Al; C to 1 Al and 1 Cu (×2)", "CCHCC*": "C to 3 Al; C to 1 Al; C to 1 Cu; C to 2 Al and 1 Cu", "H*": "H to 1 Al and 1 Cu"}, "along_the_path": {"before": {"eV_against_the_top_on_the_structures_mesh": -0.76, "parting_C5–H6_Å": 1.12, "bonded": "C to 2 Al and 1 Cu; C to 1 Al (×2); C to 2 Al"}, "top": {"eV_against_the_top_on_the_structures_mesh": 0.0, "parting_C5–H6_Å": 1.78, "bonded": "C to 2 Al and 1 Cu; C to 1 Al (×2); C to 2 Al; H to 1 Al and 1 Cu"}, "after": {"eV_against_the_top_on_the_structures_mesh": -0.87, "parting_C5–H6_Å": 2.92, "bonded": "C to 2 Al and 1 Cu; C to 1 Al (×2); C to 3 Al; H to 1 Al and 1 Cu"}}, "at_the_top": {"bonds_to_the_slab_Å": {"C1–Cu(s)": [1.94], "C1–Al(s)": [1.95, 2.09], "C2–Al(s)": [2.38], "C4–Al(s)": [2.04], "C5–Al(s)": [2.02, 2.14], "H6–Cu(s)": [1.73], "H6–Al(s)": [1.77]}, "own_bonds_Å": {"C1–C2": 1.42, "C2–H3": 1.1, "C2–C4": 1.44, "C4–C5": 1.37}, "bader_charge_e": -3.71, "bader_charges_e": {"C1": -1.41, "C2": -0.11, "H3": 0.04, "C4": -0.57, "C5": -1.21, "H6": -0.44}, "work_function_eV": {"clean": 4.6, "with_it": 4.51}, "d_band_centre_of_the_bonded_atoms_when_clean_eV": -3.3, "largest_move_of_a_slab_atom_Å": 0.68, "wavenumbers_cm-1": "839i 226 248 301 312 377 416 490 545 676 797 944 979 1169 1246 1265 1331 2998", "structure_Å": "C1 0.00 0.00 0.75; C2 -1.28 -0.17 1.35; H3 -1.45 -0.99 2.05; C4 -2.42 0.60 0.95; C5 -2.47 1.71 0.15; H6 -0.92 2.45 0.65; Al(s) -0.82 -1.21 -0.75; Cu(s) 0.30 1.64 -0.25; Al(s) 1.72 -0.71 0.19; Al(s) -4.06 -0.29 0.13; Al(s) -1.78 1.43 -1.86; Al(s) -3.89 3.08 -0.30; Al(s) -0.76 4.04 -0.12"}}, "run_times": ["a search for a fragment's poses with the learned potential PET-MAD (78 atoms): 412 s on 16 vCPUs (AMD EPYC).", "a search for a step's saddles with the learned potential PET-MAD (78 atoms): 786 s on 16 vCPUs (AMD EPYC).", "rev-vdW-DF2 search for a saddle and its ends in our DFT code, with the learned potential PET-MAD choosing the steps (78 atoms): 776 s on 16 vCPUs (AMD EPYC).", "rev-vdW-DF2 relaxation of a slab in our DFT code (72 atoms): 53 s on 16 vCPUs (Intel Xeon).", "rev-vdW-DF2 single point on a slab in our DFT code, with a search for lower electronic states, 3 runs (72 to 78 atoms): 18 to 286 s each on 16 vCPUs (AMD EPYC, Intel Xeon).", "r²SCAN+rVV10 single point on a slab in our DFT code, with a search for lower electronic states, 2 runs (72 to 78 atoms): 152 to 205 s each on 16 vCPUs (Intel Xeon).", "optB88-vdW single point on a slab in our DFT code, with a search for lower electronic states, 2 runs (72 to 78 atoms): 28 to 98 s each on 16 vCPUs (AMD EPYC, Intel Xeon).", "RPBE single point on a slab in our DFT code, with a search for lower electronic states, 2 runs (72 to 78 atoms): 21 to 86 s each on 16 vCPUs (AMD EPYC, Intel Xeon).", "searches for saddles and their ends with a learned potential, and not DFT (78 atoms): 25 s on one shared H100.", "rev-vdW-DF2 force constants of an adsorbate by finite differences in our DFT code (78 atoms): 467 s on 16 vCPUs (Intel Xeon)."]}